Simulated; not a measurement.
{"formula": "SrLa2O4", "space_group": "Fd-3m", "property": "point defect", "of": {"defect": "interstitial H"}, "method": {"name": "HSE06 supercell at one k-point, with the atoms held where r²SCAN left them after a search in PBEsol, and corrected for its size", "program": "VASP 6.6.1, with our DFT code for the band gap and the permittivities, and pydefect 0.10.1 for the correction", "known_error": "Hydrogen's levels were 0.09 eV from measured ones on average in eight semiconductors, though in wide gaps it came out deep where a shallow state is also seen."}, "notes": ["Charges from +1 to −1 were calculated, in a supercell of 56 atoms whose images lie 10.3 Å apart. There, at one mean-value k-point, away from Γ, VASP relaxed ten defect structures with PBEsol, and then, with r²SCAN, the best at each charge that the defect held. A relaxation stops, often at its first step in the second functional, once it is predicted to gain under 4 meV more in the first or 8 meV in the second, and that gain is counted. One that runs out of steps may have up to 50 meV left. The size correction (after Kumagai and Oba) uses a static permittivity of 16.8.", "Only its likeliest places were calculated, so a lower one may have been missed. Only the nearest neighbours are listed, so longer bonds may be left out.", "The remaining notes are on the crystal's structure and ground state.", "The gap in r²SCAN is typically 20 to 30% too narrow, by our tests."], "caution": "Some of these results are doubtful; see the notes after them.", "values": {"host_band_gap_eV": 5.14, "stable_charges": [1, -1], "transition_levels": [{"charges": "+1/-1", "above_valence_band_eV": 3.67, "below_conduction_band_eV": 1.48}]}, "structure": {"origin_choice": 2, "cell": {"a": 10.321}, "sites": [["Sr", "8a", 0.125, 0.125, 0.125], ["La", "16d", 0.5, 0.5, 0.5], ["O", "32e", 0.264, 0.264, 0.264]], "relaxed_in": "r²SCAN", "starting_structure": "a calculated one from the Materials Project"}, "ground_state": {"method": "r²SCAN", "program": "our DFT code", "energy_above_hull_meV_per_atom": 72, "magnetic_order": "none"}, "notes_on_the_results": {"notes": ["VASP then ran HSE06 on four of the defect's structures and on the perfect cell, with the atoms held. Those are the states that were stable in r²SCAN or might become so, and the hybrid hasn't tested any other charge. The valence-band top is the perfect cell's highest level, moved by r²SCAN's step from its k-point to the true top, and the gap of 5.1 eV is HSE06's by our DFT code.", "As the Fermi level rises through the gap, the defect's charge goes from +1 to −1. (+1/−1) lies 3.67 eV above the valence-band top and 1.48 eV below the conduction-band bottom. It takes more than one electron at once (negative U), and there the charge 0 lies 1.10 eV higher.", "Counting from the valence-band top, the study from r²SCAN's energies, in the same gap, has (+1/−1) at 3.54 eV.", "At a charge of +1, it has 1 O at 0.97 Å. At a charge of −1, it has 2 Sr at 2.31 to 2.59 Å, 3 O at 2.32 to 2.60 Å and 2 La at 2.47 Å.", "Much of the conduction-band bottom lies on La, whose 4f levels r²SCAN misplaces, so the defect's levels are less sure than usual.", "HSE06 often makes so wide a gap too narrow, by a few tenths of an eV or, in the widest, by over 2 eV, so levels may lie further from one edge or both than is given, and one just inside the true gap may be missed.", "The remaining notes are on the crystal's structure and ground state.", "Another structure of this formula, one from the Materials Project in space group Pnma, lies 30 meV per atom below the crystal."]}, "run_times": {"this_property": ["Our DFT code, r²SCAN single point (14 atoms, 4×4×4 k-mesh): 8 s on 4 vCPUs (AMD EPYC).", "Our DFT code, HSE06 single point with band energies (14 atoms, 3×3×3 k-mesh, bands at 2 k-points): 36 s on 16 vCPUs (AMD EPYC).", "Our DFT code, r²SCAN single point with band energies (14 atoms, 4×4×4 k-mesh, bands at 4 k-points): 10 s on 4 vCPUs (AMD EPYC).", "Our DFT code, r²SCAN DFPT Γ-point phonons, permittivity and Born charges with their ground state (14 atoms, 4×4×4 k-mesh, further k-points of its own for the field's response): 31 s on 16 vCPUs (AMD EPYC).", "pydefect, finite-size charge corrections, 17 runs: 2 to 4 s each on 4 vCPUs (AMD EPYC), summing to 47 s.", "Its runs, timed or not, include those on the perfect crystal, and the semilocal search for the defect's structures."]}}